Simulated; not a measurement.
{"formula": "Cs2Sn2O3", "space_group": "I2_13", "property": "spin–orbit splittings at the band edges", "method": {"name": "r²SCAN with spin–orbit coupling", "program": "dft", "known_error": "In our tests on 11 semiconductors with no atom heavier than tellurium, r²SCAN's split-off energies were typically 5% under the measured ones (in Carrier and Wei, arXiv:cond-mat/0403409), while its gaps are usually too narrow, and its spin splittings have had only one test against measurement (Sakano et al., arXiv:1205.3005)."}, "notes": ["The bands, and so the gap, were made self-consistent with spin–orbit coupling, with no atom moved.", "Coordinates of k are in the reciprocal axes of the conventional cell.", "The remaining notes are on the crystal's structure and ground state.", "The gap in r²SCAN+rVV10 is typically 20 to 30% too narrow, by our tests."], "structure": {"cell": {"a": 8.91}, "sites": [["Cs", "8a", 0.2559, 0.2559, 0.2559], ["Sn", "8a", 0.021, 0.021, 0.021], ["O", "12b", 0.0111, 0, 0.25]], "relaxed_in": "r²SCAN+rVV10", "starting_structure": "a calculated one from the Alexandria database"}, "values": {"r²SCAN_gap_without_the_coupling_eV": 1.74, "r²SCAN_gap_with_the_coupling_eV": 1.65, "valence_top_at": "H", "conduction_bottom_at": "near k = (0.96, 0, 0)", "valence_spin_splitting_meV": 0, "valence_spin_splitting_coefficient_α_eV_Å": "under 0.05", "conduction_spin_splitting_meV": 30, "conduction_spin_splitting_coefficient_α_eV_Å": 0.49}, "ground_state": {"method": "r²SCAN+rVV10", "program": "dft", "energy_above_hull_meV_per_atom": 0, "magnetic_order": "none"}, "notes_on_the_results": {"notes": ["Without the coupling, neither edge is a threefold level that lies clear of the other bands, so no split-off energy is given.", "Spins at the valence edge: the band's two branches lie within 1 meV of each other. Near H they have no splitting that is linear in k, or one with a coefficient under 0.05 eV Å. The fit gives about 0.047, which is too small to be resolved here.", "Spins at the conduction edge: the band's two branches lie 30 meV apart. The edge lies 0.029 Å⁻¹ from H, where time reversal makes them meet, and 7.3 meV lower than the band there. Near H they part by 2αk, with a linear coefficient α of 0.49 eV Å in every direction. The spins point towards the point or away from it, in a radial pattern. Their component along any one axis makes up at most 33% of their squared length, with each direction of k weighted by its splitting squared. Rashba's pattern makes up 0% of the spins' squared length, with the same weights."]}, "run_times": {"this_property": ["r²SCAN single point, 2 runs (14 atoms): 9 s (3×3×3 k-mesh) and 17 s (5×5×5 k-mesh) on 4 vCPUs (Intel Xeon).", "r²SCAN single point with band energies, 3 runs (14 atoms, 3×3×3 k-mesh): from 9 s (bands at 2 k-points) to 21 s (bands at 22 k-points) on 4 vCPUs (Intel Xeon), summing to 48 s.", "r²SCAN+SOC single point with band energies (14 atoms, 3×3×3 k-mesh, with a search for the band edges over many further k-points): 54 s on 16 vCPUs (Intel Xeon).", "Together these used 19 vCPU-minutes."]}}